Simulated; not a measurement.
{"formula": "RhGaGe", "space_group": "Ima2", "property": "relaxed structure and formation energy", "method": {"name": "r²SCAN", "program": "dft", "known_error": "On alloys and other crystals with few anions or none in our tests, it missed measured formation enthalpies by 0.05 eV per atom and volumes by 1.5% on average. Its competing phases and elements may have used any of our builds. Put on one zero, their energies agreed within 0.13 meV per atom in nine of ten, but about one magnetic run in fifty ended in another state."}, "notes": ["A learned potential took the relaxation's first steps, and DFT finished it. No distortion of lower symmetry was looked for, except any that an order of spins or orbitals brings, so the crystal may be unstable against one.", "The hull is built from a list of measured and predicted phases of these elements, in the same method. Most of those were relaxed by a learned potential and then loosely by DFT, which in a few left the potential's cell as it was.", "In our tests the cohesive energies of 22 transition metals missed by 0.4 eV per atom on average, and a compound carries its elements' errors in proportion.", "The states at the Fermi level are averaged over about 0.1 eV.", "The formation energy is relative to fcc Rh, α-Ga and diamond Ge.", "Our list of phases has no other structure of this formula, so none was compared."], "structure": {"cell": {"a": 5.453, "b": 5.849, "c": 5.887}, "sites": [["Rh", "4a", 0, 0, 0], ["Ga", "4b", 0.25, 0.1536, 0.3447], ["Ge", "4b", 0.25, 0.66, 0.159]], "relaxed_in": "r²SCAN", "before_relaxation": {"source": "a calculated one from the Alexandria database", "space_group": "Ima2", "cell": {"a": 5.494, "b": 5.928, "c": 5.931}, "sites": [["Rh", "4a", 0, 0, 0], ["Ga", "4b", 0.25, 0.1545, 0.3452], ["Ge", "4b", 0.25, 0.6581, 0.1564]]}}, "values": {"formation_energy_eV_per_atom": -0.363, "energy_above_hull_meV_per_atom": 132, "cohesive_energy_eV_per_atom": 4.42, "band_gap_eV": 0.0, "states_at_fermi_level_per_eV_per_atom": 0.41, "unenhanced_sommerfeld_coefficient_mJ_per_K2_per_mol_of_atoms": 0.96, "density_g_per_cm3": 8.68, "volume_Å3_per_atom": 15.65, "magnetic_order": "none", "dimensions_of_bonding": 3, "is_polar": true, "nearest_neighbours_Å": {"Rh–Ge": 2.59, "Rh–Ga": 2.6}, "neighbours": {"Rh": "4 Ge (2 at 2.59 and 2 at 2.60 Å), 4 Ga (2 at 2.60 and 2 at 2.61 Å) and 2 Rh at 2.73 Å", "Ga": "4 Rh (2 at 2.60 and 2 at 2.61 Å), 5 Ge (1 at 2.61 and 4 at 3.09 to 3.16 Å) and 4 Ga (2 at 3.15 and 2 at 3.27 Å)", "Ge": "4 Rh (2 at 2.59 and 2 at 2.60 Å), 5 Ga (1 at 2.61 and 4 at 3.09 to 3.16 Å) and 2 Ge at 3.13 Å"}, "lowest_mixture_of_other_formulas": [{"formula": "Rh3Ga3Ge4", "space_group": "Im-3m", "share_of_atoms": 0.833, "formation_energy_eV_per_atom": -0.448, "structure_is_from": "our own calculations"}, {"formula": "RhGa", "space_group": "Pm-3m", "share_of_atoms": 0.167, "formation_energy_eV_per_atom": -0.727, "structure_is_from": "the Materials Project"}], "energy_above_that_mixture_meV_per_atom": 132}, "notes_on_the_results": {"notes": ["No lower state came from starting with parallel or opposed spins."]}, "run_times": {"relaxation_and_ground_state": ["The learned potential PET-MAD, first guess at the structure, which DFT may not use (6 atoms): 14 s on 4 vCPUs (AMD EPYC).", "r²SCAN single point, 10 runs: from 10 s (6 atoms, 108 k-points, spin-polarised) to 28 s (12 atoms, 180 k-points, spin-polarised, light settings) on 4 vCPUs (AMD EPYC), summing to 3.1 min.", "r²SCAN single point, 2 runs (12 atoms, 180 k-points, spin-polarised, light settings): 11 to 17 s each on 16 vCPUs (AMD EPYC).", "r²SCAN relaxation, 2 runs (6 atoms): 10 s (500 k-points, 5 steps) and 16 s (10×10×10 k-mesh, 4 steps) on 16 vCPUs (AMD EPYC).", "r²SCAN single point with band energies (6 atoms, 500 k-points, bands at 371 k-points): 14 s on 16 vCPUs (AMD EPYC).", "Together these used 32 vCPU-minutes."]}}